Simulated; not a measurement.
{"series": "Scattering at W(110), with an ordered layer", "what_changes": "the layer", "about": "These values are gathered from the members' own records, and the series may have further members that aren't given here. A pair of members is compared in the methods that have both. The methods disagree on it if two put it in opposite orders, each by more than any stated margin, and it's otherwise too close to tell if one is within that margin. Signs are counted likewise. A percentage is null where the mean size is within the margin. Agreement between methods doesn't show that they're right.", "quantities": [{"quantity": "drift_lost", "methods_and_checks": [{"for": ["flat and bare"], "about": "Plane-wave PAW DFT in the DFT code gave the probabilities with which the face reflects each Bloch state at the Fermi level of a half-infinite crystal into each other one. Boltzmann's equation then gave what that costs a current along the face, with the crystal's own band velocities and one mean free path for all states. Nothing is fitted. Each face is flat, and was relaxed in r²SCAN in its smallest repeat. All methods share those structures. Faces and their endings were chosen by their geometry, and not by their energies. drift_lost is 0 for a face that keeps every electron's velocity along it, and 1 for a diffuse one, and it passes 1 where electrons are turned back. One minus it is the specularity that gives a thick film the same resistivity under Fuchs' boundary condition on this crystal's own Fermi surface. That isn't the one that the free-electron formula would fit, nor the share that keeps its wavevector. The added resistivity times the thickness is for one such face on a film that is much thicker than the mean free path, and doesn't depend on that path. Both are means over the current's directions in the face, unless one is named. A point defect's cross-section is the rise in drift_lost over the flat bare face's, times the area for each defect. The atoms are frozen. Left out are roughness on scales beyond the cell, any conduction by surface states or by a covering layer itself, collisions while an electron lingers at the face, and a thin film's own quantised bands. This method missed its lab check. The main method differed from 14 measured rises in resistivity of thin single-crystal films, of 6 elemental metals, by a factor of 1.8 on average (all too low), with a guessed roughness or cover and the other face diffuse. In the one magnet it was over fourfold too low. It differed from 12 measured effects of covering or roughening a face by a factor of 2.0 on average, and on differences between one metal's covers did hardly better than predicting none. Nearly all of those measurements are from one laboratory. No compound has a firm check. Earlier calculations of scattering at faces missed too. For adsorbates in eight small cells, a cutoff of 570 eV, a thicker slab and a denser self-consistent mesh each moved drift_lost by at most 1.5%, four times the summed k-points by at most 3% (but one bare face's by 7%), and a deeper and finer relaxation by at most 6%. Cells 1.5 times as wide moved it by at most 3% for four rough faces and by +13% for an oxidised one, and raised four lone adsorbates' cross-sections by 0 to 23%. A smearing of 0.2 eV can itself change a face's reflections. Quantum wave packets, in tight-binding models fitted to DFT, were run on wide unrelaxed films 4 to 10 nm thick, with a lifetime of 15 fs. Their rise over the bulk's resistivity was the following multiple of this model's for the same finite film: 1.07 to 1.4 for rough Cu(111) and Cu(100), 1.4 to 1.6 for rough Rh(111), 1.6 to 2.4 for rough Mo(100), 0.8 to 0.9 for flat Cu(111), 1.2 to 1.3 for flat Rh(111), and 1.6 to 1.9 for flat Mo(100). On flat Cu(100) they gave a rise of 2 to 4%, where this model gives under 0.5%."}, {"for": ["an ordered layer of H, with one on each of the face's smallest repeats", "an ordered layer of O, with one on each of the face's smallest repeats"], "about": "Plane-wave PAW DFT in the DFT code gave the probabilities with which the face reflects each Bloch state at the Fermi level of a half-infinite crystal into each other one. Boltzmann's equation then gave what that costs a current along the face, with the crystal's own band velocities and one mean free path for all states. Nothing is fitted. Structures were relaxed in r²SCAN (with rVV10 under a sheet), in cells about 1 nm wide, but for steps and ordered layers. A learned potential first relaxed any defects and roughness, and annealed or melted any cover that was laid at random, which may have ordered. All methods share those structures. Faces and their endings were chosen by their geometry, and not by their energies. drift_lost is 0 for a face that keeps every electron's velocity along it, and 1 for a diffuse one, and it passes 1 where electrons are turned back. One minus it is the specularity that gives a thick film the same resistivity under Fuchs' boundary condition on this crystal's own Fermi surface. That isn't the one that the free-electron formula would fit, nor the share that keeps its wavevector. The added resistivity times the thickness is for one such face on a film that is much thicker than the mean free path, and doesn't depend on that path. Both are means over the current's directions in the face, unless one is named. A point defect's cross-section is the rise in drift_lost over the flat bare face's, times the area for each defect. The atoms are frozen. Left out are roughness on scales beyond the cell, any conduction by surface states or by a covering layer itself, collisions while an electron lingers at the face, and a thin film's own quantised bands. This method missed its lab check. The main method differed from 14 measured rises in resistivity of thin single-crystal films, of 6 elemental metals, by a factor of 1.8 on average (all too low), with a guessed roughness or cover and the other face diffuse. In the one magnet it was over fourfold too low. It differed from 12 measured effects of covering or roughening a face by a factor of 2.0 on average, and on differences between one metal's covers did hardly better than predicting none. Nearly all of those measurements are from one laboratory. No compound has a firm check. Earlier calculations of scattering at faces missed too. For adsorbates in eight small cells, a cutoff of 570 eV, a thicker slab and a denser self-consistent mesh each moved drift_lost by at most 1.5%, four times the summed k-points by at most 3% (but one bare face's by 7%), and a deeper and finer relaxation by at most 6%. Cells 1.5 times as wide moved it by at most 3% for four rough faces and by +13% for an oxidised one, and raised four lone adsorbates' cross-sections by 0 to 23%. A smearing of 0.2 eV can itself change a face's reflections. Quantum wave packets, in tight-binding models fitted to DFT, were run on wide unrelaxed films 4 to 10 nm thick, with a lifetime of 15 fs. Their rise over the bulk's resistivity was the following multiple of this model's for the same finite film: 1.07 to 1.4 for rough Cu(111) and Cu(100), 1.4 to 1.6 for rough Rh(111), 1.6 to 2.4 for rough Mo(100), 0.8 to 0.9 for flat Cu(111), 1.2 to 1.3 for flat Rh(111), and 1.6 to 1.9 for flat Mo(100). On flat Cu(100) they gave a rise of 2 to 4%, where this model gives under 0.5%."}], "members": [{"member": "flat and bare", "note": "Its values are averaged over the thermal window at 300 K, and aren't the Fermi level's alone. With one lifetime in place of one path, its drift_lost in r²SCAN is 0.03.", "r²SCAN": 0.043, "PBEsol": 0.059, "LAK": 0.027, "PBEsol+SOC": 0.066}, {"member": "an ordered layer of H, with one on each of the face's smallest repeats", "note": "It has one in each 7.1 Å². The layer's amount and order were imposed, and its stability wasn't tested. The layer was given the face's own period, so it can change no wavevector along it, as one with a moiré or with disorder could.", "r²SCAN": 0.053, "PBEsol": 0.073, "LAK": 0.034, "PBEsol+SOC": 0.044}, {"member": "an ordered layer of O, with one on each of the face's smallest repeats", "note": "It has one in each 7.1 Å². The layer's amount and order were imposed, and its stability wasn't tested. The layer was given the face's own period, so it can change no wavevector along it, as one with a moiré or with disorder could.", "r²SCAN": 0.076, "PBEsol": 0.101, "LAK": 0.059, "PBEsol+SOC": 0.074}], "agreement": {"margin": 0.02, "all methods": {"on_each_member's_sign": {"agree": 3, "disagree": 0}, "on_each_pair's_order": {"agree": 1, "disagree": 0, "too_close_to_tell": 2}}, "PBEsol against r²SCAN": {"on_each_member's_sign": {"agree": 3, "disagree": 0}, "on_each_pair's_order": {"agree": 2, "disagree": 0, "too_close_to_tell": 1}, "mean_difference": 0.0203, "mean_absolute_difference_as_percent_of_the_mean_size": 35.5, "mean_absolute_difference_in_changes_between_members_as_percent_of_their_mean_size": 27.3}, "LAK against r²SCAN": {"on_each_member's_sign": {"agree": 3, "disagree": 0}, "on_each_pair's_order": {"agree": 2, "disagree": 0, "too_close_to_tell": 1}, "mean_difference": -0.0173, "mean_absolute_difference_as_percent_of_the_mean_size": 30.2, "mean_absolute_difference_in_changes_between_members_as_percent_of_their_mean_size": 9.1}, "PBEsol+SOC against r²SCAN": {"on_each_member's_sign": {"agree": 3, "disagree": 0}, "on_each_pair's_order": {"agree": 1, "disagree": 0, "too_close_to_tell": 2}, "mean_difference": 0.004, "mean_absolute_difference_as_percent_of_the_mean_size": 19.8, "mean_absolute_difference_in_changes_between_members_as_percent_of_their_mean_size": 97.0}}}]}